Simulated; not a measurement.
{"formula": "VPd12Au3", "space_group": "P4/mmm", "property": "magnetic ground state among collinear orders", "method": {"name": "r²SCAN", "program": "dft", "known_error": "On metals of V to Ni other than oxides and halides in our tests, it told rightly whether a magnet has a net moment or is an antiferromagnet in 82 of 96, made strong magnets' net moments 14% too large on average, and gave moments to 13 of 22 that have no magnetic order. Its competing phases and elements may have used any of our builds. Put on one zero, their energies agreed within 0.13 meV per atom in nine of ten, but about one magnetic run in fifty ended in another state."}, "notes": ["The moments are spins alone, and a site's is that within a sphere whose radius is about 0.4 of its atom's shortest bond.", "The values with spin–orbit coupling rest on a further run, with no atom moved and the spins started along c. All the others leave it out.", "Plain r²SCAN's moments in the antiferromagnetic metals that we tested were about right where the measured ones are large, but 1 to 2 μB too high where those are about 2 μB or less. Plain r²SCAN also gives moments, small or large, to many metals that have no magnetic order."], "caution": "Some of these results are doubtful; see the notes after them.", "structure": {"cell": {"a": 3.932, "c": 15.802}, "sites": [["V", "1a", 0, 0, 0], ["Pd", "1c", 0.5, 0.5, 0], ["Pd", "1d", 0.5, 0.5, 0.5], ["Pd", "2h", 0.5, 0.5, 0.2454], ["Pd", "4i", 0, 0.5, 0.1169], ["Pd", "4i", 0, 0.5, 0.3734], ["Au", "1b", 0, 0, 0.5], ["Au", "2g", 0, 0, 0.2463]], "relaxed_in": "r²SCAN", "starting_structure": "a calculated one from the Alexandria database"}, "values": {"magnetic_order": "antiferromagnetic", "kind_of_order_is_decided_in_this_method": true, "net_moment_μB_per_formula_unit": 0.0, "site_moments_μB": {"V": [1.37, -1.37]}, "with_spin_orbit": {"sizes_of_spin_moments_μB": {"V": 1.34, "Pd": 0.0}, "net_spin_moment_μB_per_formula_unit": 0.0}, "without_it_on_the_same_k_points": {"sizes_of_spin_moments_μB": {"V": 1.34, "Pd": {"from": 0.04, "to": 0.22}}, "net_spin_moment_μB_per_formula_unit": 1.12}, "list_of_orders": [{"order": "the ground state's order (spins opposed in all of the V–V pairs at 3.93 Å and none at 15.80 Å)", "energy_meV_per_magnetic_atom": -36}, {"order": "spins opposed in all of the V–V pairs at 3.93 Å and all at 15.80 Å", "energy_meV_per_magnetic_atom": -33}, {"order": "parallel spins on V", "energy_meV_per_magnetic_atom": 0}, {"order": "spins opposed in none of the V–V pairs at 3.93 Å and all at 15.80 Å", "energy_meV_per_magnetic_atom": 10.1}]}, "ground_state": {"method": "r²SCAN", "program": "dft", "energy_above_hull_meV_per_atom": 12}, "notes_on_the_results": {"notes": ["By their coarse meshes of k-points, the list's energies can be several meV off.", "Spins are opposed in all of the V–V pairs at 3.93 Å and in none at 5.56 Å. The spins form alternating (110) layers, 2.8 Å apart.", "This is the lowest state found from seven collinear starts. The list's distances and energies, per V, are from rougher runs with fewer k-points, on the structure relaxed from parallel spins. With the full k-points, and relaxed only where that promised a gain, this state lies 38 meV per V below the state whose large V spins are parallel. Relaxing this order promised next to no gain, so its structure is the one to which the parallel start relaxed. The list leaves out further states, from +29 up."]}}